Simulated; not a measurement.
{"formula": "Ag5IO6", "space_group": "R-3c", "property": "relaxed structure and ground state", "method": {"name": "vdW-DF-cx", "program": "VASP 6.6.1", "in_general": "The crystal is relaxed with density functional theory in VASP, a plane-wave PAW code, using vdW-DF-cx, a nonlocal van der Waals functional, with spin. DFT starts from a learned potential's guess (PET-MAD or PET-OMat) where that lies near the starting structure, and from the starting structure too where the guess goes far. A few collinear magnetic orders are tried wherever a moment survives, and the relaxation keeps the starting symmetry unless such an order lowers it. All this is at 0 K, for perfectly ordered crystals, without zero-point energy, spin–orbit coupling or a Hubbard U. VASP gives the energies, forces and stresses, and our own optimiser moves the atoms and the cell, with the stress corrected for the finite cutoff."}, "structure": {"cell": {"a": 5.841, "c": 32.781}, "sites": [["Ag", "12c", 0, 0, 0.1468], ["Ag", "18e", 0.2978, 0, 0.25], ["I", "6b", 0, 0, 0], ["O", "36f", 0.0605, 0.2976, 0.4666]], "relaxed_in": "vdW-DF-cx", "starting_structure": "a measured one from the Crystallography Open Database", "before_relaxation": {"space_group": "R-3c", "cell": {"a": 5.937, "c": 32.147}, "sites": [["Ag", "12c", 0, 0, 0.1555], ["Ag", "18e", 0.3046, 0, 0.25], ["I", "6b", 0, 0, 0], ["O", "36f", 0.033, 0.2779, 0.4659]]}}, "values": {"volume_Å3_per_atom": 13.45, "density_g_per_cm3": 7.84, "formation_energy_eV_per_atom": -0.21, "band_gap_eV": 0.09, "least_direct_gap_eV": 0.12, "magnetic_order": "none"}, "measured": ["Measured at an unlisted temperature: a = 5.937 Å and c = 32.147 Å (Kovalevskiy and Jansen, Zeitschrift für anorganische und allgemeine Chemie, 2006; COD 1509923). The relaxed volume is 1.3% smaller. In the measured cell, the relaxed fractional coordinates put every atom within 0.28 Å of its measured place."], "notes_on_the_results": {"notes": ["Relaxed Ag₅IO₆: space group R-3c, 24 atoms in the primitive cell, 13.45 Å³ per atom, 7.84 g/cm³", "Neighbours: Ag1 has 6 O (3 at 2.45 and 3 at 2.61 Å) and 3 Ag at 2.93 Å. Ag2 has 6 O (2 at 2.17, 2 at 2.77 and 2 at 2.81 Å, the nearest two 160° apart) and 4 Ag (2 at 2.93 and 2 at 3.01 Å). I has 6 O at 1.93 Å [IO₆ octahedron]. O has 1 I at 1.93 Å and 5 Ag (1 at 2.17 and 4 at 2.45 to 2.81 Å).", "DFT ends in this structure both from the starting structure and from a learned potential's guess.", "Formation energy: −0.210 eV per atom, from fcc Ag (space group Fm-3m), solid I₂ (space group Cmce) and O₂ molecules.", "Magnetism: no moments. No lower state came from starting with parallel or opposed spins.", "Band gap (vdW-DF-cx): 0.09 eV, indirect, from a point near k = (0.02, 0.34, 0.15) to Γ. The least direct gap is 0.12 eV, at Γ. Here k is in the reciprocal axes of the conventional cell."]}, "run_times": {"this_calculation": ["VASP, vdW-DF-cx single point, 11 runs: from 73 s (24 atoms, 49 k-points, light settings) to 8.5 min (48 atoms, 25 k-points, spin-polarised, light settings) on 32 vCPUs, summing to 28 min.", "The learned potential PET-OMat, finite-difference Hessian to precondition DFT's relaxation, 2 runs (24 atoms): 9 s each on 4 vCPUs (Intel Xeon).", "VASP, vdW-DF-cx relaxation, 2 runs (24 atoms): 7.5 min (64 k-points, 4 steps) and 12 min (32 k-points, 7 steps) on 32 vCPUs (AMD EPYC).", "VASP, vdW-DF-cx single point with band energies (24 atoms, 196 k-points, bands at 97 k-points): 8.9 min on 32 vCPUs (Intel Xeon).", "Together these used 30 vCPU-hours."]}}